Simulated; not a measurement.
{"formula": "Na2SeO3", "space_group": "P2_1/c", "property": "orbital make-up of the electronic states", "method": {"name": "r²SCAN, with Löwdin's projections of the states", "program": "our DFT code", "known_error": "In our tests on 61 crystals, our DFT code and VASP agreed within 0.05 eV on a centre and 1 point on a share nine times in ten, but another choice of orbitals often changes a share by 10 to 60% of itself, and typically moves a centre by 0.1 eV, or by 0.3 for an early metal's d and 0.7 for a metal's p."}, "notes": ["Our DFT code projects the states on free atoms' orbitals, made orthogonal by Löwdin's method, and our own script averages over energy, so counts and shares are approximate.", "A shell's centre is the mean energy of the middle 80% of its filled states, over all its element's atoms, and its marks are the means around their 10% and 90% points. Its count includes its share of the bonds, so a formally empty shell has one too.", "What a shell has below the lowest energy that is counted, as in the 2s bands of N, O and F, is left out, so its count can be short.", "Energies are from the valence-band top, and states are counted down to −12 eV. A shell may have gaps between its marks, so its centre is a mean and needn't be a level. Weight in a distant band can pull a mark far out, and the centre too.", "The shares of the highest filled and the lowest empty state are means over any states that are degenerate with them. Those within 0.3 eV can differ, since a flatter band nearby can outweigh that state.", "The rest of the states lies in shells that aren't named, such as most elements' outer s, or in no orbital, as between the atoms. Most metals' empty p shells aren't projected on, so their neighbours' counts and shares take in part of that weight.", "These states are calculated without spin–orbit coupling, which would split Se 4p.", "The remaining notes are on the crystal's structure and ground state.", "The gap in r²SCAN is typically 20 to 30% too narrow, by our tests."], "structure": {"cell": {"a": 4.865, "b": 9.942, "c": 6.816, "beta": 91.17}, "sites": [["Na", "4e", 0.2395, 0.087, 0.1497], ["Na", "4e", 0.2576, 0.7468, 0.0884], ["Se", "4e", 0.2761, 0.0836, 0.6872], ["O", "4e", 0.2181, 0.21, 0.8526], ["O", "4e", 0.2531, 0.558, 0.3302], ["O", "4e", 0.3779, 0.5995, 0.837]], "relaxed_in": "r²SCAN", "starting_structure": "a measured one from the Crystallography Open Database"}, "values": {"filled_shells": {"Se 4p": {"electrons_per_atom": 2.1, "centre_eV": -4.65, "lower_mark_eV": -5.9, "upper_mark_eV": -1.2}, "O 2p": {"electrons_per_atom": 5.0, "centre_eV": -2.35, "lower_mark_eV": -5.4, "upper_mark_eV": -0.7}}, "shares_within_0.3_eV_of_the_valence_band_top_percent": {"O 2p": 73, "Se 4p": 14, "the rest": 14}, "shares_within_0.3_eV_of_the_conduction_band_bottom_percent": {"Se 4p": 50, "O 2p": 26, "the rest": 25}, "shares_of_the_highest_filled_state_percent": {"O 2p": 70, "Se 4p": 15, "the rest": 15}, "shares_of_the_lowest_empty_state_percent": {"Se 4p": 55, "O 2p": 26, "the rest": 19}}, "ground_state": {"method": "r²SCAN", "program": "our DFT code", "energy_above_hull_meV_per_atom": 0, "magnetic_order": "none"}, "run_times": {"this_property": ["Our DFT code, r²SCAN single point with density of states (24 atoms, 60 k-points, 576-point k-mesh for the density of states): 47 s on 16 vCPUs (AMD EPYC)."]}}